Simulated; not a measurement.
{"material": "Cu(001) on NbB(010) (CrB structure)", "family": "metal films on borides", "design": {"metal": "Cu(001)", "substrate": "NbB(010)"}, "interface": "Cu(001) on NbB(010) (CrB structure)", "metal_structure": "fcc", "model": "A clean film on a clean face, at 0 K. It is strained to a common cell with at least six of its atoms to a layer, and never to a smaller one or a multiple of that, even where the two lattices match, so it usually meets the face at many different sites. The work of adhesion is the work to part them, or twice the metal's surface energy if that is less. The contact angle follows from it by the Young–Dupré equation.", "method": "r²SCAN+rVV10 with PAW at 450 eV, in the DFT code. The learned potential PET-MAD searched for the face's reconstruction and the film's placing, and DFT relaxed the lowest that it found, with the ceramic's lower half held and the film's outer layers rigid. There is no dipole correction. Each material's crystal and surface energy, and an insulator's band edges, were calculated once beforehand, and aren't among this design's timed runs.", "check_against_measurements": {"summary": "The work of adhesion was compared with published wetting, mostly read at second hand (Samsonov 1973, Passerone 2006 and 2007, and others). Nearly all is of liquid drops, whose works were divided by 0.78, the median ratio of the liquids' measured tensions to the calculated surface energies. On 18 pairs, changes were 1.21 J/m² off, against 1.36 for predicting none. All 18 were calculated to wet fully, though 13 were measured at over 90°, perhaps on oxidised faces. Each value is then twice the metal's surface energy, whatever the substrate. With one disputed pair, Cu on TiB₂, the method is no better than predicting no change. The height is unchecked. Those pairs are all on TiB₂, ZrB₂ and HfB₂, so the other borides are unchecked, as are films of Sb, Bi and compounds.", "properties": {"work of adhesion": {"bar": "missed, with an error in a change of 1.21 J/m² where at most 0.45 was allowed, and 55% of signs right where 80% were needed", "least_change_taken_as_resolved": "1.3 J/m²"}}}, "work_of_adhesion_J_per_m2": 3.61, "work_to_part_J_per_m2": 3.61, "work_to_part_before_sides_relax_J_per_m2": 4.39, "work_to_part_by_PET_MAD_J_per_m2": 3.0, "given_back_as_sides_relax_J_per_m2": {"film": 0.75, "ceramic": 0.03}, "contact_angle_degrees": 38, "metal_surface_energy_J_per_m2": 2.02, "ceramic_surface_energy_mean_of_both_faces_J_per_m2": 3.72, "first_layer_above_highest_ceramic_atom_angstrom": 2.0, "first_layer_to_nearest_ceramic_atom": {"Cu–Nb": {"least_angstrom": 2.49, "mean_angstrom": 2.58, "film_atoms": 8, "film_atoms_near_the_least": 8, "near_means_within_angstrom": 0.35}, "Cu–B": {"least_angstrom": 2.39, "mean_angstrom": 3.06, "film_atoms": 8, "film_atoms_near_the_least": 4, "near_means_within_angstrom": 0.35}}, "in_the_top_angstrom_of_a_cell_of_the_bare_face": "1 Nb and 1 B", "area_angstrom2": 52.1, "film_principal_strains": [0.034, -0.0069], "angle_as_laid_between_film_shortest_in_plane_bond_and_face_shortest_repeat_degrees": 19.1, "k_mesh": [4, 4, 1], "crystals": ["NbB is indexed in Cmcm, with a = 3.293 Å, b = 8.729 Å, c = 3.163 Å, as DFT relaxed it. It started from the Crystallography Open Database's entry 1511254, which PET-MAD relaxed first."], "structure_relaxed_by_PET_MAD": {"cell_angstrom": [[-3.293, -6.326, 0.0], [6.586, -3.163, 0.0], [0.0, 0.0, 25.402]], "elements": ["Nb", "Nb", "Nb", "Nb", "Nb", "B", "B", "B", "B", "B", "B", "B", "B", "B", "B", "Nb", "Nb", "Nb", "Nb", "Nb", "Nb", "Nb", "Nb", "Nb", "Nb", "B", "B", "B", "B", "B", "B", "B", "B", "B", "B", "Nb", "Nb", "Nb", "Nb", "Nb", "Cu", "Cu", "Cu", "Cu", "Cu", "Cu", "Cu", "Cu", "Cu", "Cu", "Cu", "Cu", "Cu", "Cu", "Cu", "Cu", "Cu", "Cu", "Cu", "Cu", "Cu", "Cu", "Cu", "Cu", "Cu", "Cu", "Cu", "Cu", "Cu", "Cu", "Cu", "Cu"], "positions_angstrom": [[3.293, -3.955, 5.5], [0.0, -3.955, 5.5], [0.0, -7.118, 5.5], [0.0, -0.792, 5.5], [3.293, -7.118, 5.5], [1.646, -5.536, 6.255], [-1.647, -5.536, 6.255], [1.646, -2.373, 6.255], [4.94, -5.536, 6.255], [4.94, -2.373, 6.255], [1.647, -3.954, 7.205], [-1.646, -3.954, 7.205], [1.647, -0.791, 7.205], [4.94, -3.954, 7.205], [1.647, -7.117, 7.205], [3.293, -5.535, 7.985], [0.0, -5.535, 7.985], [3.293, -2.372, 7.985], [0.0, -2.372, 7.985], [3.293, -8.698, 7.985], [1.636, -3.945, 9.835], [-1.644, -3.951, 9.843], [1.656, -0.794, 9.839], [4.942, -3.955, 9.82], [1.647, -7.114, 9.834], [3.282, -5.533, 10.601], [0.008, -5.531, 10.632], [3.309, -2.366, 10.613], [-0.01, -2.371, 10.628], [3.297, -8.704, 10.607], [3.303, -3.944, 11.54], [-0.004, -3.936, 11.604], [0.029, -7.119, 11.588], [-0.013, -0.804, 11.55], [3.28, -7.122, 11.564], [1.658, -5.477, 12.392], [-1.643, -5.565, 12.393], [1.668, -2.346, 12.379], [4.89, -5.554, 12.389], [4.969, -2.402, 12.387], [4.222, -10.347, 14.484], [3.49, -7.851, 14.434], [7.676, -11.988, 14.815], [6.728, -9.81, 14.285], [6.265, -7.157, 14.211], [1.917, -11.115, 14.759], [9.4, -8.722, 14.688], [5.3, -12.736, 14.717], [3.576, -11.972, 16.339], [2.822, -9.51, 16.389], [6.851, -13.536, 16.469], [5.996, -11.078, 16.367], [5.235, -8.736, 16.149], [4.426, -6.448, 16.354], [8.503, -10.319, 16.353], [7.607, -8.037, 16.278], [4.394, -10.349, 18.121], [3.571, -7.977, 18.121], [7.687, -11.93, 18.121], [6.864, -9.558, 18.121], [6.04, -7.186, 18.121], [1.924, -11.14, 18.121], [9.334, -8.767, 18.121], [5.217, -12.721, 18.121], [3.571, -11.93, 19.902], [2.748, -9.558, 19.902], [6.864, -13.512, 19.902], [6.04, -11.14, 19.902], [5.217, -8.767, 19.902], [4.394, -6.395, 19.902], [8.51, -10.349, 19.902], [7.687, -7.977, 19.902]]}, "structure_relaxed_by_DFT": {"cell_angstrom": [[-3.293, -6.326, 0.0], [6.586, -3.163, 0.0], [0.0, 0.0, 25.402]], "elements": ["Nb", "Nb", "Nb", "Nb", "Nb", "B", "B", "B", "B", "B", "B", "B", "B", "B", "B", "Nb", "Nb", "Nb", "Nb", "Nb", "Nb", "Nb", "Nb", "Nb", "Nb", "B", "B", "B", "B", "B", "B", "B", "B", "B", "B", "Nb", "Nb", "Nb", "Nb", "Nb", "Cu", "Cu", "Cu", "Cu", "Cu", "Cu", "Cu", "Cu", "Cu", "Cu", "Cu", "Cu", "Cu", "Cu", "Cu", "Cu", "Cu", "Cu", "Cu", "Cu", "Cu", "Cu", "Cu", "Cu", "Cu", "Cu", "Cu", "Cu", "Cu", "Cu", "Cu", "Cu"], "positions_angstrom": [[3.293, -3.955, 5.5], [0.0, -3.955, 5.5], [0.0, -7.118, 5.5], [0.0, -0.792, 5.5], [3.293, -7.118, 5.5], [1.646, -5.536, 6.255], [-1.647, -5.536, 6.255], [1.646, -2.373, 6.255], [4.94, -5.536, 6.255], [4.94, -2.373, 6.255], [1.647, -3.954, 7.205], [-1.646, -3.954, 7.205], [1.647, -0.791, 7.205], [4.94, -3.954, 7.205], [1.647, -7.117, 7.205], [3.293, -5.535, 7.985], [0.0, -5.535, 7.985], [3.293, -2.372, 7.985], [0.0, -2.372, 7.985], [3.293, -8.698, 7.985], [1.642, -3.947, 9.86], [-1.646, -3.944, 9.873], [1.653, -0.787, 9.875], [4.948, -3.956, 9.861], [1.648, -7.117, 9.868], [3.28, -5.536, 10.62], [0.012, -5.523, 10.625], [3.306, -2.367, 10.608], [-0.006, -2.364, 10.65], [3.298, -8.699, 10.634], [3.293, -3.949, 11.529], [0.003, -3.929, 11.6], [0.018, -7.106, 11.591], [0.011, -0.794, 11.601], [3.276, -7.119, 11.589], [1.644, -5.509, 12.395], [-1.624, -5.499, 12.354], [1.682, -2.371, 12.36], [4.887, -5.528, 12.403], [4.937, -2.411, 12.379], [3.71, -10.184, 14.041], [3.366, -7.464, 14.109], [7.735, -11.922, 14.827], [6.471, -10.104, 13.97], [6.428, -7.083, 14.046], [1.733, -11.118, 14.804], [9.237, -8.438, 14.7], [5.29, -12.457, 14.762], [3.523, -11.794, 16.257], [2.861, -9.385, 16.291], [6.796, -13.378, 16.462], [6.009, -10.862, 16.328], [5.151, -8.651, 15.594], [4.333, -6.425, 16.283], [8.462, -10.159, 16.254], [7.477, -7.867, 16.231], [4.347, -10.201, 18.033], [3.524, -7.828, 18.033], [7.64, -11.782, 18.033], [6.817, -9.41, 18.033], [5.993, -7.038, 18.033], [1.877, -10.991, 18.033], [9.286, -8.619, 18.033], [5.17, -12.573, 18.033], [3.524, -11.782, 19.813], [2.7, -9.41, 19.813], [6.817, -13.364, 19.813], [5.993, -10.991, 19.813], [5.17, -8.619, 19.813], [4.347, -6.247, 19.813], [8.463, -10.201, 19.813], [7.64, -7.828, 19.813]]}, "run_times": ["search of a film's placings with PET-MAD (72 atoms): 40 s on 16 vCPUs (Intel Xeon).", "r²SCAN+rVV10 relaxation of a slab, 5 runs (32 to 72 atoms): 29 to 436 s each on 16 vCPUs (AMD EPYC, Intel Xeon)."]}